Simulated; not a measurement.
{"compound": "In(C10H18NO2)2Cl", "formula": "C20H36ClInN2O4", "g_per_mol": 518.8, "ligands_with_charges_guessed_from_their_bond_lengths": {"C10H18NO2": "CCOCCCN=C(C)C=C(C)[O-], bound by 1 N and 1 O in the start", "Cl": "[Cl-], bound by 1 Cl in the start"}, "crystal": "This packing is hypothetical. The start is the measured structure of Ga(C10H18NO2)2Cl (at 100 K, O’Donoghue et al., 2018, doi:10.1039/C7NJ04334A; COD 7056887), with its Ga replaced by In. A real crystal of the compound, if there is one, may pack or join in another way, which would probably make it less volatile. As it's used here, it's in P2_1/c and is made of molecules, with 4 C20H36ClInN2O4 in a primitive cell.", "method": "Plane-wave PAW DFT in VASP 6.6.1, at 520 eV, without spin–orbit coupling. rev-vdW-DF2 relaxed the crystal, with its cell and in its starting symmetry unless a mode at Γ proved clearly unstable, and the free molecule. r²SCAN-D4, r²SCAN+rVV10 and, in all but the dearest crystals, PBE0-D4 are single points on those structures. The compound is taken to stay this crystal and to evaporate whole: melting, other crystal forms, the loss of a ligand and decomposition weren't calculated, so a value doesn't show that it can be sublimed. Each molecule is in a cube that keeps it over 9 Å from its images, with a dipole correction. The crystal's k-mesh is 2×2×1 for its energies, in a primitive cell of 9.6×14.2×17.2 Å, and repeats over at least 10.5 Å for its relaxation. PBE0's exact exchange is cut off at 7 Å in both phases. No larger or smaller molecule was tried in the vapour. Its vibrations weren't calculated, so it has no vapour pressure, and the crystal's stability is untested.", "known_errors": ["In a check against measurements, rev-vdW-DF2 met our marks for enthalpies and temperatures, but missed our mark for changes between like compounds. They're mostly halides, carbonyls, cyclopentadienyls and β-diketonates, with no amide or alkoxide. Some vibrations, single points and gases' shapes were redone after its first scores.", "On 69 measured crystals the enthalpy's mean error was 13% in rev-vdW-DF2, 13% in r²SCAN-D4, 19% in r²SCAN+rVV10 and 11% in PBE0-D4, with biases of +8%, +3%, +17% and +3%. Part of that is the measurements', as two of one compound differ by 13% on average, in the 39 that have several. In rev-vdW-DF2 the change between 92 like pairs was off by 14 kJ/mol (81% of its mean size), with the right sign in 40 of the 53 changes of 10 kJ/mol or more.", "On 29, the kelvins at which a measured pressure is reached were off by 8%, 12%, 8% and 12%, in that order of methods, and the pressures by a mean 1.0, 1.6, 1.0 and 1.7 powers of ten. For the 16 metal-organics, hypothetical packings included, log10 of the calculated pressure over the measured one averaged +1.2, +1.9, +0.1 and +2.4, and 9 M(acac)3's entropies of sublimation were 12 to 20% too high, which r²SCAN+rVV10's high enthalpies offset.", "Hypothetical packings were off by 24% in 25 enthalpies and 15% in 6 temperatures, in rev-vdW-DF2. The worst temperature, ZrBr4's, was off by -44%.", "A second DFT program, our DFT code, repeated 44 early crystals' static energies on the same structures. It differed by a mean 1.5% in r²SCAN+rVV10, but was always lower in rev-vdW-DF2: by 4 to 7% for compounds with carbon, and by up to 18% for halides.", "In small crystals, 680 eV (six tested) or finer grids (five) moved the static energies by 0.6% at most. Another 3 Å on the least vacuum and the mesh's least repeat (eleven) moved them by up to 0.3%, or 2% in SbI3. A larger cell for the vibrations moved six crystals' entropies by up to 1.6%, and their lowest optical modes by up to 7%, but in 39 whose first cell had forces of over 0.04 eV/Å it moved the entropy by up to 6%, and in 17 of those a low mode by 10 to 58%. ", "For a random 30 early molecules of over 35 atoms, a longer search of the gas's shapes, from another seed, gained at most 0.6 kJ/mol (0.3% of the static energy). "], "spin": {"net_unpaired_electrons": "0", "about": "No other spin of the crystal's own molecule was calculated."}, "sublimation": [{"change": "In(C10H18NO2)2Cl, crystal → In(C10H18NO2)2Cl, gas", "static_energy_kJ_per_mol": {"rev-vdW-DF2": 182.9, "r²SCAN-D4": 164.7, "r²SCAN+rVV10": 189.7, "PBE0-D4": 157.0, "range": "32.7 kJ/mol, 19% of their mean size"}, "enthalpy_at_298_K_kJ_per_mol_guessed_as_2RT_less": {"rev-vdW-DF2": 178.0, "r²SCAN-D4": 159.7, "r²SCAN+rVV10": 184.8, "PBE0-D4": 152.0, "range": "32.8 kJ/mol, 19% of their mean size"}}], "parts_of_the_first_static_energy_kJ_per_mol": {"parting_the_rigid_molecules_in_rev-vdW-DF2": 194.3, "their_relaxing_in_the_gas_in_rev-vdW-DF2": -11.4, "the_D4_term_of_r²SCAN-D4": 104.4, "the_D4_term_of_PBE0-D4": 175.4}, "in_rev-vdW-DF2": {"mean_bonds_Å": {"relaxed_crystal": {"In–Cl": 2.446, "In–O": 2.122, "In–N": 2.201}, "gas": {"In–Cl": 2.402, "In–O": 2.14, "In–N": 2.208}}, "crystal": {"density_g_per_cm3": 1.47, "short_contacts_between_molecules_Å": {"C···H": 2.66, "Cl···H": 2.72, "H···H": 2.23, "In···C": 3.8}, "space_group": "P2_1/c", "hall_symbol": "-P 2ybc", "cell_Å_and_degrees": [9.613, 14.159, 19.432, 90.0, 117.551, 90.0], "fractional_sites": "In 0.0059 0.2472 0.5490; Cl 0.9955 0.2513 0.4209; O 0.5886 0.1694 0.6918; O 0.3243 0.2043 0.3710; O 0.8509 0.3431 0.5631; O 0.1620 0.1530 0.6347; N 0.1889 0.3565 0.5976; N 0.8240 0.1375 0.5153; C 0.0133 0.4821 0.5940; C 0.9997 0.0138 0.5954; C 0.8776 0.4329 0.5793; C 0.1378 0.0627 0.6389; C 0.1598 0.4469 0.6029; C 0.8519 0.0484 0.5379; C 0.7435 0.4836 0.5832; C 0.2788 0.0109 0.6988; C 0.2864 0.5205 0.6210; C 0.7241 0.9749 0.5025; C 0.7093 0.0266 0.6796; C 0.0794 0.1946 0.2542; C 0.7342 0.1297 0.7022; C 0.2020 0.2597 0.3123; C 0.6078 0.2641 0.7203; C 0.4272 0.2616 0.4346; C 0.3471 0.3241 0.6155; C 0.6684 0.1680 0.4559; C 0.4480 0.3041 0.7024; C 0.5648 0.2034 0.4915; H 0.0089 0.5582 0.6016; H 0.0039 0.9380 0.6062; H 0.6313 0.4634 0.5333; H 0.7372 0.4608 0.6361; H 0.7576 0.5607 0.5850; H 0.3840 0.0319 0.6935; H 0.2626 0.9340 0.6933; H 0.2995 0.0325 0.7575; H 0.3867 0.5096 0.6788; H 0.2395 0.5916 0.6194; H 0.3320 0.5175 0.5784; H 0.6106 0.0021 0.4945; H 0.7540 0.9118 0.5395; H 0.7087 0.9533 0.4448; H 0.6761 0.9857 0.7179; H 0.8175 0.9958 0.6832; H 0.6160 0.0180 0.6196; H 0.0255 0.1511 0.2825; H 0.1307 0.1476 0.2268; H 0.9860 0.2365 0.2083; H 0.8245 0.1384 0.7635; H 0.7756 0.1689 0.6656; H 0.2533 0.3057 0.2836; H 0.1486 0.3056 0.3398; H 0.6651 0.3074 0.6926; H 0.6872 0.2645 0.7837; H 0.3615 0.2920 0.4637; H 0.4712 0.3216 0.4129; H 0.4073 0.3758 0.5958; H 0.3360 0.2582 0.5832; H 0.6086 0.1118 0.4130; H 0.6866 0.2269 0.4235; H 0.4645 0.3694 0.7364; H 0.3860 0.2532 0.7214; H 0.5223 0.1439 0.5134; H 0.6366 0.2488 0.5414"}, "gas": {"In(C10H18NO2)2Cl": {"search": "The learned potential OrbMol-v2 relaxed 48 shaken starts, with any groups turned, and no other isomer tried. DFT relaxed the shape that it has in the crystal's start, and the potential's lowest. The second ended lower, by 1.5 kJ/mol.", "ligand_atoms_at_bonding_distance": "In has 1 Cl and 2 N and 2 O", "dipole_D": 3.38, "structure_Å": "In 0.162 -0.022 0.178; Cl 1.834 -0.043 1.902; O -4.036 2.670 3.558; O 3.780 -2.578 -3.875; O 0.714 1.070 -1.577; O -1.629 -1.093 0.654; N -0.895 1.806 0.821; N 0.818 -1.844 -0.881; C 0.148 3.274 -0.809; C -0.894 -3.298 0.045; C 0.737 2.369 -1.681; C -1.767 -2.389 0.626; C -0.633 3.015 0.356; C 0.313 -3.047 -0.673; C 1.477 2.869 -2.896; C -3.024 -2.880 1.299; C -1.159 4.238 1.079; C 1.035 -4.274 -1.190; C -4.648 4.024 5.426; C 5.722 -3.853 -4.425; C -4.804 2.673 4.760; C 5.019 -2.520 -4.579; C -4.118 1.433 2.850; C 3.034 -1.364 -3.967; C -1.748 1.647 2.004; C 2.051 -1.690 -1.663; C -3.229 1.518 1.625; C 1.760 -1.515 -3.159; H 0.281 4.326 -1.059; H -1.176 -4.346 0.132; H 1.480 3.964 -2.967; H 2.516 2.504 -2.867; H 1.013 2.449 -3.804; H -3.022 -2.561 2.354; H -3.127 -3.972 1.253; H -3.900 -2.413 0.822; H -2.235 4.169 1.288; H -0.970 5.143 0.491; H -0.650 4.348 2.051; H 1.311 -4.182 -2.250; H 0.414 -5.168 -1.065; H 1.971 -4.426 -0.627; H -3.593 4.217 5.666; H -5.230 4.058 6.359; H -5.006 4.826 4.763; H 5.104 -4.665 -4.836; H 5.916 -4.067 -3.363; H 6.683 -3.842 -4.959; H -4.453 1.859 5.428; H -5.869 2.469 4.522; H 5.640 -1.695 -4.171; H 4.830 -2.293 -5.649; H -5.170 1.235 2.559; H -3.793 0.600 3.511; H 2.800 -1.146 -5.029; H 3.644 -0.519 -3.579; H -1.613 2.479 2.711; H -1.438 0.728 2.526; H 2.733 -2.539 -1.508; H 2.573 -0.790 -1.299; H -3.544 2.380 1.013; H -3.358 0.611 1.014; H 1.190 -2.378 -3.543; H 1.137 -0.616 -3.291"}}}, "run_times": ["r²SCAN single point on a molecule, to choose its spin, in VASP (64 atoms): 219 s on 16 vCPUs (AMD EPYC).", "rev-vdW-DF2 relaxation of a crystal and its cell in VASP (256 atoms): 2,309 s on 32 vCPUs (Intel Xeon).", "single points on a crystal, up to r²SCAN+rVV10, in VASP (256 atoms): 860 s on 32 vCPUs (AMD EPYC).", "single points on a crystal, up to PBE0, in VASP (256 atoms): 5,620 s on 32 vCPUs (Intel Xeon).", "rev-vdW-DF2 single point on a molecule in its crystal's shape, in VASP (64 atoms): 212 s on 16 vCPUs (AMD EPYC).", "a search of a molecule's shapes, with the learned potential OrbMol-v2 (64 atoms): 425 s on 8 vCPUs (AMD EPYC).", "rev-vdW-DF2 relaxation of a molecule in VASP, 2 runs (64 atoms): 1,780 to 2,949 s each on 16 vCPUs (AMD EPYC, Intel Xeon).", "single points on a molecule, up to r²SCAN+rVV10, in VASP (64 atoms): 586 s on 16 vCPUs (Intel Xeon).", "single points on a molecule, up to PBE0, in VASP (64 atoms): 2,487 s on 16 vCPUs (AMD EPYC)."]}